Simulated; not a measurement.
{"title": "F• breaking the Si–Si back bond of (*Si)₂(*SiF)SiF, on Si(100)-(2×1), with one F on each dimer atom (strained by -2%)", "sort": "a radical's attack on a back bond", "process": "chemical etching, by neutral molecules or atoms in a vacuum, with no ions, light or solvent", "equation": "(*Si)₂(*SiF)SiF + F(g) → (*Si)(*SiF)SiF₂ + *Si•", "notation": "A star marks an atom that is bound to the rest of the solid, a dot a dangling bond, and (g) one molecule or atom in the gas.", "surface": "Si(100)-(2×1), with one F on each dimer atom. The slab was compressed by 2% along both directions of its plane, and its held atoms kept their heights.", "molecules": ["F, fluorine atom"], "series": [{"series": "A radical breaks one of a surface atom's bonds (the etchant: F; the surface: Si(100)-(2×1), with one F on each dimer atom; the site: 1; the atom's end groups: F; the atom's bonds to the solid: 3; the atom that the radical attacks: the reacting one; the strain, in %: -2; the kind of bond: one to the solid)", "what_changes": "the bond", "here": "to *Si (a back bond)"}, {"series": "A radical breaks one of a surface atom's bonds (the etchant: F; the surface: Si(100)-(2×1), with one F on each dimer atom; the site: 1; the bond: to *Si (a back bond); the atom's end groups: F; the atom's bonds to the solid: 3; the atom that the radical attacks: the reacting one)", "what_changes": "the strain, in %", "here": "-2"}, {"series": "A radical breaks one of a surface atom's bonds (the etchant: X; the surface: Si(100)-(2×1), with one X on each dimer atom; the site: 1; the bond: to *Si (a back bond); the atom's end groups: X; the atom's bonds to the solid: 3; the atom that the radical attacks: the reacting one; the strain, in %: -2)", "what_changes": "the halogen X", "here": "F"}], "method": {"slab": "The slab was cut from the bulk crystal, with 7 atomic layers and an H-capped back. The lowest 2 layers and their H are held. For this record DFT relaxed all but the 32 held atoms of the slab's 80 (Si₅₆H₁₆F₈), in a periodic cell of 10.65 by 10.65 Å at 90° (1.14 nm²) that is 25 Å high.", "dft": "Plane-wave PAW DFT, with a cutoff of 570 eV (around which the plane waves fade out), a 2×2 mesh of k-points shifted from Γ by 0.5 and 0.5 of a step, Gaussian smearing of 0.01 eV and a dipole correction. Each gas is one molecule in a box, at the same cutoff. Structures were converged on r²SCAN+rVV10's own forces, to 0.03 eV/Å unless a doubt says otherwise, by our optimiser, in which a learned potential only chooses the next point. Each energy is then a single point with a search for lower electronic states, magnetic ones included. The values in HSE06-D3(BJ), rev-vdW-DF2 and RPBE are such single points on r²SCAN+rVV10's structures, and not those methods' own minima or saddles. RPBE has no dispersion term, so can put a state that dispersion binds, as it does a large adsorbed molecule, far too high.", "search": "Paths were searched with the potential PET-MAD (PET-MAD-S 1.6, learned from r²SCAN without spin), with D3(BJ) added. From 2 choices of reacting atoms it relaxed 100 poses with the bonds half made, tried to climb from 10 of them to saddles, and drove the bonds from 26 other starts, and found 27 paths, repeats included. 3 of the lowest paths were then tried in DFT. The record gives one that runs downhill from the gas if there is one, and otherwise the lowest, preferring those without side reactions. A lower path, or another reaction altogether, may exist. Any barrier between the gas and the path's start wasn't searched for in DFT. Beside those counts, a second search from 26 new starts, with another learned potential, offered DFT one further path. Paths that begin after some other reaction were refused. The lowest product was also sought by a second search, from new starts. Products with no other broken bond were also sought from every side of the bond. In a further try DFT led the etchant to the bond along 5 open lines, which PET-MAD had helped to choose. On a line, one of the etchant's atoms was held near points 0.2 Å apart while the rest relaxed roughly, and was then let go. Saddles were sought freely from the humps of any line that ended as asked. Of 5 starts, 3 gave the step's new bonds with no other change, and 2 took the etchant to another atom or bond. DFT then repeated 2 refused starts, from this try or the earlier searches, with the same step at any atom that is equivalent by symmetry now counting. That gave no whole path that could be used.", "clusters": "A value “on a cluster” is the slab's in HSE06-D3(BJ), plus the named method's less HSE06-D3(BJ)'s on H15F2Si9, which is cut from each structure around the reacting atoms, with H on its 15 cut bonds. A gas is its own cluster. Those runs are the DFT code's, all-electron and scalar-relativistic, with the functionals in x2c-TZVPPall with added diffuse functions, and with no counterpoise correction. CCSD(T) is on restricted Hartree–Fock orbitals, with a frozen core and frozen natural orbitals, in x2c-TZVPPall, and MP2 adds the step to x2c-QZVPPall with diffuse functions, without extrapolating. Whatever the cluster leaves out, such as most of a molecule's binding by dispersion, stays the hybrid's. As a test of the cut, the change from r²SCAN+rVV10 to HSE06-D3(BJ) in the reaction energy differs by 0.13 eV between cluster and slab, or 4% of that value. The lowest product has a cluster of its own, around its reacting atoms and any other changed bonds, which is cut from the surface before the step too. No test of that cut is given.", "zero_point_terms": "They are harmonic, from the vibrations of 9 atoms at and around the reacting bonds, with all the others held.", "warnings": "The optimiser's points go through the program's interface for dynamics, which can warn of a trajectory's energy whenever the search jumps to an unrelated structure. A real change of electronic state at a given structure shows against its single point, and is then listed as a doubt."}, "known_errors": ["For five abstractions of H from silanes and germane by H or Br atoms in the gas, whose measured activation energies are 0.03 to 0.22 eV, r²SCAN+rVV10 and HSE06-D3(BJ) gave no barrier, and CCSD(T) on r²SCAN+rVV10's paths was 67% too low, so all missed our mark. The highest step of one atom's removal didn't predict the measured activation energies of eight whole etches of Si and SiO₂, and missed our mark. Three of those, all by halogens or their atoms, had a stage for which no path to a stable product was found, and the other five were off by 0.8 eV on average (about 80%).", "In a random 44 steps with a whole barrier, a harder search from another seed moved that by a mean 0.04 eV (3%), and lowered no highest saddle by over 0.05 eV, but in two it found only a barrier 0.3 or 0.5 eV (5 or 48%) higher. Of eight with a partial or stray path, it lowered one by 1.05 eV (75% of those barriers' mean). Of 11 with no barrier, it gave a saddle in one. ", "Energies are electronic ones, extrapolated to no smearing, with no zero-point, thermal or entropy terms and no spin–orbit coupling. They hold for this slab and coverage, and the slab's size wasn't varied for this case."], "doubts": ["Semilocal DFT spreads an unpaired electron too widely, which usually lowers a radical's barriers, and can remove them.", "Some of these results are doubtful; see the notes after them."], "reacting_bonds": {"mechanism_searched": "The radical binds to the reacting Si atom, and the bond parts. An attack on the bond's other atom is another step.", "site_and_mechanism": "directly", "bonds_to_form": ["Si49–F81"], "bonds_to_break": ["Si49–Si48"]}, "outcome": "No saddle was found, and the barrier is unknown. The path's start and end are nearly one structure, at -3.74 eV from the reactants apart, and the way there wasn't calculated. One line along which DFT led the etchant ended with the step's bonds made and parted, but only after the etchant had bound to another atom and been led on from there.", "values": [{"quantity": "barrier", "definition": "No saddle was found, in r²SCAN+rVV10. The other methods didn't test that.", "eV": null}, {"quantity": "reaction energy", "definition": "The energy of the path's end less that of the reactants apart. It's negative where the step releases energy. The product is the minimum in which this path ends, and may not be the lowest.", "eV": {"r²SCAN+rVV10": -3.74, "CCSD(T) on a cluster": -3.36, "HSE06-D3(BJ)": -3.36, "rev-vdW-DF2": -3.98, "RPBE": -3.45, "ωB97M-V on a cluster": -3.44}, "agreement": "The slab's 3 methods with dispersion agree on the sign, and span 0.62 eV, or 17% of r²SCAN+rVV10's value. RPBE, without dispersion, has the same sign as r²SCAN+rVV10.", "zero_point_term_to_add_eV": {"r²SCAN+rVV10": 0.04}}, {"quantity": "reaction energy to the lowest product found", "definition": "The same equation's energy, to the lowest product of a separate search over sites and conformers, which a learned potential proposed and DFT relaxed. No path to that product was calculated. This case's series take this value. Its route or site: directly. In it Si48 is bonded to Si36, Si33 and Si56; Si49 is bonded to F81, F73, Si41 and Si52; F81 is bonded to Si49. r²SCAN+rVV10 chose that product, and in rev-vdW-DF2 and RPBE the record's other one is lower.", "eV": {"r²SCAN+rVV10": -3.76, "CCSD(T) on a cluster": -3.5, "HSE06-D3(BJ)": -3.47, "rev-vdW-DF2": -3.92, "RPBE": -3.38, "ωB97M-V on a cluster": -3.57}, "agreement": "The slab's 3 methods with dispersion agree on the sign, and span 0.45 eV, or 12% of r²SCAN+rVV10's value. RPBE, without dispersion, has the same sign as r²SCAN+rVV10."}], "notes": ["DFT's first path began at -3.75 eV from the reactants apart in r²SCAN+rVV10, had no saddle, and left the barrier unknown. It then tried the proposed paths that have saddles. That gave a path whose saddles and end reach -3.07 eV, and whose end, which may be no minimum or may have reacted further, lies at -3.76 eV. It was less sound or not clearly better, so this record gives the first. The first's end lies at -3.75 eV.", "In CCSD(T) on a cluster the atoms' moments differ much from r²SCAN+rVV10's in the path's end.", "HSE06-D3(BJ)'s values, and those on a cluster that build on them, are less sure, since the program warned of the path's end (dispersion reference change).", "In HSE06-D3(BJ) the atoms' moments differ much from r²SCAN+rVV10's in the path's end.", "In ωB97M-V on a cluster the atoms' moments differ much from r²SCAN+rVV10's in the path's end."], "states": {"about": "All of these are r²SCAN+rVV10's, unless a key names another method. An atom's number is its place in the cell, and a bonded neighbour is any atom within about 1.3 times the sum of the covalent radii, which at a saddle can be a mere contact. Energies count from the surface before the step, with any arriving gas far away. Bader's charges are left out where their basins were doubtful, and on a slab with covalent bonds between like atoms, where their signs can mislead. Löwdin's are on another scale, and are too positive by the electrons that their orbitals miss, as their mean shows. Atoms' moments are Hirshfeld's. A slab's gap and edges are those of the whole thin slab at its k-points, surface states and underside included, so they aren't the material's own. Those points omit Γ, so they can overstate even the slab's gap, and serve only to compare states. The dipole is the whole cell's, and is positive where its positive end is on top.", "in_order": [{"state": "the surface before the step", "is": "a minimum", "lengths_Å": {"Si49–Si48": 2.33}, "bonded_neighbours_Å": {"Si48": "Si49 2.33, Si56 2.33, Si36 2.34, Si33 2.34", "Si49": "F73 1.60, Si41 2.33, Si48 2.33, Si52 2.41"}, "loewdin_charges_e": {"Si48": -0.06, "Si49": 0.69, "mean of all atoms": 0.05}, "gap_eV": {"r²SCAN+rVV10": 1.4, "HSE06-D3(BJ)": 1.86}, "band_edges_from_the_vacuum_eV": {"r²SCAN+rVV10": {"highest_filled": -6.59, "lowest_empty": -5.19}, "HSE06-D3(BJ)": {"highest_filled": -6.96, "lowest_empty": -5.11}}, "dipole_e_Å": -1.0}, {"state": "the arriving gas", "is": "an atom of F", "bonded_neighbours_Å": {"F81": "none"}, "loewdin_charges_e": {"F81": 0.0, "mean of all atoms": 0.0}, "moments_muB": {"molecule": 1.0, "F81": 1.0}}, {"state": "the path's end", "is": "a minimum", "energy_eV": -3.74, "lengths_Å": {"Si49–F81": 1.63, "Si49–Si48": 2.9}, "bonded_neighbours_Å": {"Si48": "Si36 2.31, Si33 2.33, Si56 2.34, Si49 2.90", "Si49": "F73 1.60, F81 1.63, Si52 2.39, Si41 2.40, Si48 2.90", "F81": "Si49 1.63"}, "loewdin_charges_e": {"Si48": -0.06, "Si49": 1.12, "F81": -0.47, "mean of all atoms": 0.05}, "gap_eV": {"r²SCAN+rVV10": 0.0, "HSE06-D3(BJ)": 0.56}, "dipole_e_Å": -1.08}]}, "structures": {"about": "Positions in Å of the reacting groups and the atoms that hold them, with the vacuum along +z. The minima and saddles are r²SCAN+rVV10's. The slab is periodic in its plane, so two bonded atoms may be printed a cell apart.", "the path's end": "Si33 0.01 5.32 12.53; Si36 2.66 2.68 12.32; Si41 3.99 6.57 13.86; Si48 1.47 4.00 13.79; Si49 3.56 4.94 15.57; Si52 4.89 3.02 15.10; Si56 0.54 2.25 15.04; F73 2.24 4.98 16.48; F81 4.62 5.49 16.67"}, "notes_on_the_results": {"doubts": ["The program warned of the electronic state or energy of the lowest product (changed spin).", "Another proposed path, which might be lower, came to nothing in DFT. The etchant had already reacted where the path began.", "One of the potential's lowest adsorbed complexes reacted as DFT relaxed it, by this step or another, so there may be a way with no barrier.", "In the path's end the total moment doesn't fit the number of electrons, since levels are partly filled over the k-points. That is no true spin state of one reacting site."]}, "run_times": ["r²SCAN+rVV10 relaxation, with the learned potential PET-MAD choosing the steps, 7 runs (80 to 81 atoms): 52 to 1,788 s each on 16 vCPUs (AMD EPYC, Intel Xeon).", "r²SCAN+rVV10 single point, with a search for lower electronic states, 11 runs (80 to 81 atoms): 54 to 595 s each on 16 vCPUs (AMD EPYC, Intel Xeon).", "search for the step's paths with the learned potential PET-MAD and D3(BJ) (81 atoms): 1,791 s on 16 vCPUs (Intel Xeon).", "starts for a second search with the learned potential PET-MAD and D3(BJ) (81 atoms): 174 s on 8 vCPUs (AMD EPYC).", "searches for saddles and their ends with a learned potential, and not DFT (81 atoms): 108 s on one shared H100.", "single points on a second search's paths with the learned potential PET-MAD and D3(BJ) (81 atoms): 31 s on 4 vCPUs (AMD EPYC).", "r²SCAN+rVV10 relaxation of a molecule in the DFT code, with the learned potential PET-MAD choosing the steps (1 atoms): 19 s on 8 vCPUs (AMD EPYC).", "r²SCAN+rVV10 single point of a molecule in the DFT code, with a search for lower electronic states (1 atoms): 22 s on 8 vCPUs (AMD EPYC).", "r²SCAN+rVV10 search for saddles and their ends in the DFT code, with the learned potential PET-MAD choosing the steps, 4 runs (81 atoms): 845 to 10,650 s each on 16 vCPUs (AMD EPYC, Intel Xeon).", "search for the lowest product with the learned potential PET-MAD and D3(BJ) (81 atoms): 246 s on 16 vCPUs (AMD EPYC).", "first guesses at the step's saddles with the learned potential PET-MAD and D3(BJ) (81 atoms): 197 s on 16 vCPUs (AMD EPYC).", "relaxations with a learned potential, and not DFT (81 atoms): 6 s on one shared H100.", "checks of the proposed structures with the learned potential PET-MAD and D3(BJ) (81 atoms): 9 s on 8 vCPUs (Intel Xeon).", "rev-vdW-DF2 single point, with a search for lower electronic states, 3 runs (80 to 81 atoms): 120 to 336 s each on 16 vCPUs (AMD EPYC, Intel Xeon).", "RPBE single point, with a search for lower electronic states, 3 runs (80 to 81 atoms): 81 to 207 s each on 16 vCPUs (AMD EPYC, Intel Xeon).", "HSE06-D3(BJ) single point, with a search for lower electronic states, 3 runs (80 to 81 atoms): 21 to 35 s each on one H100.", "rev-vdW-DF2 single point of a molecule in the DFT code, with a search for lower electronic states (1 atoms): 17 s on 8 vCPUs (AMD EPYC).", "RPBE single point of a molecule in the DFT code, with a search for lower electronic states (1 atoms): 8 s on 8 vCPUs (AMD EPYC).", "HSE06-D3(BJ) single point of a molecule in the DFT code, with a search for lower electronic states (1 atoms): 10 s on 8 vCPUs (AMD EPYC).", "r²SCAN+rVV10 force constants by finite differences in the DFT code, 6 runs (80 to 81 atoms): 397 to 2,478 s each on 16 vCPUs (AMD EPYC, AMD EPYC 9755, Intel Xeon).", "r²SCAN+rVV10 force constants by finite differences in the DFT code (1 atoms): 24 s on 8 vCPUs (AMD EPYC).", "rev-vdW-DF2 single points on 3 structures in the DFT code, with a search for lower electronic states (81 atoms): 723 s on 16 vCPUs (AMD EPYC 9755).", "RPBE single points on 3 structures in the DFT code, with a search for lower electronic states (81 atoms): 316 s on 16 vCPUs (AMD EPYC).", "HSE06-D3(BJ) single points on 3 structures in the DFT code, with a search for lower electronic states (81 atoms): 82 s on one H100.", "search for open lines to the bond with the learned potential PET-MAD and D3(BJ) (81 atoms): 691 s on 16 vCPUs (AMD EPYC).", "r²SCAN+rVV10 search for a direct attack in the DFT code, with the learned potential PET-MAD choosing the steps, 7 runs (81 atoms): 865 to 4,281 s each on 16 vCPUs (AMD EPYC, Intel Xeon).", "search for an intact product with the learned potential PET-MAD and D3(BJ) (81 atoms): 261 s on 16 vCPUs (AMD EPYC).", "single points of a molecule or a capped cluster in HSE06-D3(BJ), ωB97M-V, r²SCAN+rVV10, in a triple-zeta basis, in the DFT code, 4 runs (1 to 26 atoms): 3 to 172 s each on 8 vCPUs (AMD EPYC, Intel Xeon).", "CCSD(T) of a molecule or a capped cluster in a triple-zeta basis, with MP2 in a quadruple-zeta one, in the DFT code, 3 runs (25 to 26 atoms): 131 to 836 s each on 32 vCPUs (AMD EPYC, Intel Xeon).", "CCSD(T) of a molecule or a capped cluster in a triple-zeta basis, with MP2 in a quadruple-zeta one, in the DFT code (1 atoms): 5 s on 8 vCPUs (AMD EPYC)."]}